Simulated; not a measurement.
{"formula": "Sc2PuBr6", "space_group": "C2/m", "property": "effective masses", "method": {"name": "r²SCAN+rVV10 without spin–orbit coupling or phonons, as the bare bands' conductivity masses, averaged over each edge's carriers at 300 K", "program": "The DFT code and BoltzTraP2 26.3.1", "known_error": "We have no test on magnets or on bands as narrow as its electrons', whose masses depend strongly on the functional, and whose real carriers often hop as small polarons."}, "notes": ["A carrier's mass is the harmonic mean over directions.", "The distance to the next band is the least at one k-point, among the states within 0.1 eV of the edge.", "The moments are held in their order, which a real crystal may have lost at 300 K. Another order, even of nearly the same energy, can halve or double a heavy mass.", "Values are capped at 50 mₑ. A heavier mass is only rough, and the interpolation's noise can make it far too light.", "In reality an actinide's 5f bands are much changed by spin–orbit coupling and by correlation, which are left out, so the figures for any edge that is made of them are only a rough guide.", "The remaining notes are on the crystal's structure and ground state.", "A partly filled 5f shell has several states in r²SCAN, and a calculation can end in one that is up to 0.1 eV per atom above the lowest, with another gap and another ranking of the magnetic orders.", "r²SCAN puts the filled 5f levels of plutonium too high and the empty ones too low, so the real gap may be much wider than r²SCAN's, as it was by 1.5 to 2 eV in our tests of three dioxides.", "r²SCAN+rVV10 can choose the wrong magnetic order, or give one to a crystal that really has none."], "caution": "Some of these results are doubtful; see the notes after them.", "structure": {"cell": {"a": 15.254, "b": 3.747, "c": 9.508, "beta": 111.67}, "sites": [["Sc", "4i", 0.3484, 0, 0.6948], ["Pu", "2a", 0, 0, 0], ["Br", "4i", 0.0263, 0, 0.3252], ["Br", "4i", 0.2929, 0, 0.3726], ["Br", "4i", 0.3457, 0, 0.9758]], "relaxed_in": "r²SCAN+rVV10", "starting_structure": "a calculated one from the Alexandria database"}, "values": {"electron_mass_mₑ": 11, "electron_masses_by_direction_mₑ": {"along b": 3.9, "at 23° from [101]": "over 50", "at 5° from [10−1]": "over 50"}, "electron_mass_within_layers_mₑ": 7.4, "electron_density_of_states_mass_mₑ": 14, "effective_density_of_conduction_states_at_300_K_per_cm3": 1.3e+21, "distance_to_the_next_conduction_band_of_its_spin_eV": 0.0, "hole_mass_mₑ": 2.3, "hole_masses_by_direction_mₑ": {"along a": 1.2, "along b": 2.3, "normal to the ab plane": "over 50"}, "hole_mass_within_layers_mₑ": 3.3, "hole_density_of_states_mass_mₑ": 2.2, "effective_density_of_valence_states_at_300_K_per_cm3": 8e+19, "distance_to_the_next_valence_band_of_its_spin_eV": 0.17}, "ground_state": {"method": "r²SCAN+rVV10", "program": "dft", "energy_above_hull_meV_per_atom": 20, "magnetic_order": "antiferromagnetic", "kind_of_order_is_decided_in_this_method": false}, "notes_on_the_results": {"notes": ["Electrons: 3.94 mₑ along b, 65 at 23° from [101] and 250 at 5° from [10−1], with a harmonic mean of 11.0. Within the layers the mass runs from 3.94 mₑ along b to 65 at 25° from the normal to the ab plane, with a harmonic mean of 7.42, or 7.30 with the heavier counted as 50. Their density-of-states mass, with all bands and valleys, is 13.8 mₑ. At the edge's own wavevector, the next band of its spin lies 0.19 eV higher. Among the states within 0.1 eV of the edge, that vertical distance falls to zero.", "Holes: 1.16 mₑ along a, 2.26 along b and 220 normal to the ab plane, with a harmonic mean of 2.30. Within the layers the mass runs from 2.26 mₑ along b to 6.39 at 25° from the normal to the ab plane, with a harmonic mean of 3.34. Their density-of-states mass, with all bands and valleys, is 2.17 mₑ. At the edge's own wavevector, the next band of its spin lies 0.26 eV lower. Among the states within 0.1 eV of the edge, that vertical distance falls to about 0.17 eV.", "The gap of these bands, 0.34 eV, is well under HSE06's, 0.58, so their edges may be other states than the real ones, or have other shapes.", "The magnetic cell is twice as large as the crystal's primitive cell. That folds the bands, so the next band can be the same one, brought from another wavevector.", "The remaining notes are on the crystal's structure and ground state.", "The ground state's moments on plutonium are the spins alone, without the orbital moments that spin–orbit coupling brings. The real moments on plutonium, and their order, may be quite different, or they may vanish.", "The magnetic order is undecided, since the lowest states are too close to rank with confidence.", "The gap depends on the order: in r²SCAN+rVV10 and on the same k-points, another state, with a net moment of 8.0 μB per formula unit, has a gap that is 0.13 eV narrower."]}, "run_times": {"this_property": ["r²SCAN+rVV10 single point with band energies, 6 runs (18 atoms, 90 k-points, spin-polarised): from 55 s (bands at 1 k-point) to 2.5 min (bands at 320 k-points) on 16 vCPUs, summing to 11 min.", "BoltzTraP2, band interpolation and Boltzmann transport (18 atoms, 16 bands, 452 irreducible k-points): 6 s on 4 vCPUs (AMD EPYC).", "Together these used 2.9 vCPU-hours."]}}